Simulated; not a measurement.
{"step": "CH3CH2C* → CH3CHC* + H*", "face": "NiSi(010)", "about": "Part of a network of reactions for the thermal atomic layer deposition of NiSi on itself. The slab was cut from the crystal at rev-vdW-DF2's lattice (a = 5.156, b = 3.364, c = 5.600 Å), and is 6.7 Å thick, with its lowest 40% of atoms held and Ni and Si outermost. In rev-vdW-DF2 its surface energy is 16% above that of the lowest face that was tried, (111), at chemical potentials midway between those of the film's equilibria with its two neighbouring solids. In rev-vdW-DF2's tests of this slab with Cl, CO and an adatom, a finer k-mesh than the energies' moved an energy of adsorption by up to 0.01 eV (0.9%), a wider cell (where the site was the same) by 0.05 eV (3.9%), and more held layers by 0.03 eV (2.3%), where the percentages are of those energies' mean size. Large adsorbates in the wide cell also shift the top atoms sideways, by up to 0.5 Å, which those tests don't cover. ", "method": "Plane-wave PAW DFT in our DFT code. rev-vdW-DF2 made the structures and vibrations, from starts that learned potentials proposed, and r²SCAN+rVV10, optB88-vdW and RPBE are single points on those structures. optB88-vdW is close kin to rev-vdW-DF2, so their agreement shows little, and RPBE has no dispersion, so it binds large fragments too weakly. A star marks what is adsorbed. Each fragment is alone in its cell on a clean face, where a film that grows is crowded and rough. Energies are electronic, with no zero-point energy unless they say so. The slab is Ni40Si40, with its lowest 32 atoms held, in a cell of 1.16 nm² by 25 Å, with a dipole correction. Its k-mesh is 2×2 shifted for structures and 3×3 shifted for energies, which are extrapolated from a Gaussian smearing of 0.2 eV. Each energy had a search for lower electronic states. rev-vdW-DF2's also tested for a magnet, and the other methods have spin only where it found one. Wavenumbers are with the slab held still, so by the reduced mass the stretch of a bond to one of its atoms is too low, by up to about half where that atom is much the lighter. Reactants and products are each at their lowest found, and apart, from runs that aren't among those timed here. Atoms count as bonded within 1.22 times the sum of their covalent radii plus 0.1 Å, and hollows of different stacking aren't told apart.", "search": "The learned potential PET-MAD began 18 scans and 40 guesses with the bonds half made, and refined the lowest, which it also tried at 24 other places. Another learned potential climbed from 32 copies of the lowest tops. DFT tried 2 of the lowest paths, and a lower one may exist. Moves between sites and conformers are taken to be faster than the step. One calculator jumped between all these structures, which is the likely cause of any warning on its trajectory's energy.", "known_errors": ["Against 15 barriers of small molecules on Ru, Rh, Ir and NiAl, derived from measurements (three are those of functionals that match molecular beams, one of them RPBE), the mean absolute error was 0.41 eV (46% of the mean size) in rev-vdW-DF2, 0.50 (55%) in r²SCAN+rVV10, 0.35 (39%) in optB88-vdW and 0.16 (18%) in RPBE. On average rev-vdW-DF2 put the 7 from the gas 0.56 eV (77%) too low, the 5 splittings on the surface 0.29 eV (31%) too low and the 3 recombinations 0.28 eV (22%) too high. In rev-vdW-DF2, 29 differences between them of over 0.2 eV (0.87 on average) were 58% off, and 86% had the right sign. So rev-vdW-DF2 missed our pass mark (0.2 eV and 25%, with differences under 50% off and 85% right in sign). RPBE met it. Trends between faces are barely tested. No measured case had a halogen, a precursor or a large ligand, or was on Mo or a silicide.", "A random 162 steps were searched again on PET-MAD alone, about three times as hard and from another seed. In rev-vdW-DF2 its top was over 0.1 eV lower (about 14% of a typical barrier) in 24, and that much higher in 11. Only 10 of the lower ones were converged saddles that lead to the products, and those were at most 0.5 eV lower.", "As a test of the program alone, VASP made r²SCAN+rVV10 single points on the same structures for 1099 steps of smaller fragments without spin. Its barriers differed from our DFT code's by a mean 0.004 eV (0.6% of their mean size), and by at most 0.03."], "outcome": "The top is a saddle that was converged on DFT's forces, with a negative curvature along its mode. DFT relaxations from its two sides gave the structures before and after it. Those could stop at 0.05 eV/Å, so either may be a shelf and no true minimum.", "top_above_the_reactants_eV": {"rev-vdW-DF2": 0.57, "r²SCAN+rVV10": 0.55, "optB88-vdW": 0.65, "RPBE": 0.75, "range": "0.20 eV, 32% of their mean size (0.10 eV without RPBE)"}, "reaction_energy_eV": {"rev-vdW-DF2": -0.2, "r²SCAN+rVV10": -0.34, "optB88-vdW": -0.18, "RPBE": -0.04, "range": "0.30 eV, 158% of their mean size (0.16 eV without RPBE)", "signs": "agree"}, "rates": {"about": "By transition-state theory, at kT/h over the highest in free energy of the top and the two sides, with no tunnelling, diffusion or count of equivalent paths. Where two fragments meet, a constant is per site, and is to be multiplied by both coverages. The adsorbate's atoms vibrate harmonically on a rigid slab, with imaginary modes and those under 50 cm⁻¹ raised to that, which understates the entropy of what is loosely bound.", "°C": [200, 300, 400], "forward": {"rev-vdW-DF2_zero_point_change_to_the_top_eV": -0.16, "rev-vdW-DF2_prefactor_over_the_top_at_300_°C_per_s": "2.2e+12", "log10_rate_constant_per_s": {"rev-vdW-DF2": [7.9, 8.7, 9.3], "r²SCAN+rVV10": [8.1, 8.9, 9.4], "optB88-vdW": [7.0, 8.0, 8.7], "RPBE": [6.0, 7.1, 7.9], "range": [2.1, 1.8, 1.5], "range_without_RPBE": [1.1, 0.9, 0.7]}}, "backward": {"rev-vdW-DF2_zero_point_change_to_the_top_eV": -0.04, "rev-vdW-DF2_prefactor_over_the_top_at_300_°C_per_s": "5.8e+12", "log10_rate_constant_per_s": {"rev-vdW-DF2": [5.0, 6.3, 7.3], "r²SCAN+rVV10": [3.7, 5.3, 6.4], "optB88-vdW": [4.3, 5.8, 6.8], "RPBE": [4.8, 6.2, 7.2], "range": [1.3, 1.0, 0.9], "range_without_RPBE": [1.3, 1.0, 0.9]}}}, "in_rev-vdW-DF2": {"apart": {"CH3CH2C*": "C to 1 Ni and 2 Si", "CH3CHC*": "C to 1 Ni and 2 Si; C to 1 Ni", "H*": "H to 1 Si"}, "along_the_path": {"before": {"eV_against_the_top_on_the_structures_mesh": -0.57, "parting_C2–H4_Å": 1.1, "bonded": "C to 1 Ni and 2 Si"}, "top": {"eV_against_the_top_on_the_structures_mesh": 0.0, "parting_C2–H4_Å": 1.52, "bonded": "C to 1 Ni and 2 Si; C to 1 Ni; H to 1 Ni"}, "after": {"eV_against_the_top_on_the_structures_mesh": -0.19, "parting_C2–H4_Å": 2.19, "bonded": "C to 1 Ni and 2 Si; C to 1 Ni; H to 2 Ni"}}, "at_the_top": {"bonds_to_the_slab_Å": {"C1–Si(s)": [1.88, 1.91], "C1–Ni(s)": [2.17], "C2–Ni(s)": [2.18], "H4–Ni(s)": [1.62]}, "own_bonds_Å": {"C1–C2": 1.45, "C2–H3": 1.1, "C2–C5": 1.52, "C5–H6": 1.1, "C5–H7": 1.1, "C5–H8": 1.1}, "bader_charge_e": -1.43, "bader_charges_e": {"C1": -1.41, "C2": -0.08, "H3": 0.04, "H4": -0.06, "C5": 0.03, "H6": 0.01, "H7": 0.01, "H8": 0.02}, "work_function_eV": {"clean": 5.01, "with_it": 4.51}, "d_band_centre_of_the_bonded_atoms_when_clean_eV": -1.77, "largest_move_of_a_slab_atom_Å": 0.17, "wavenumbers_cm-1": "860i 115 138 190 267 303 434 483 656 690 903 994 1059 1096 1190 1320 1356 1424 1433 1493 2929 2941 2994 3020", "structure_Å": "C1 0.00 0.00 0.94; C2 0.87 0.62 1.90; H3 0.50 1.59 2.27; H4 1.90 1.46 1.15; C5 1.59 -0.17 2.98; H6 1.90 -1.16 2.63; H7 2.48 0.37 3.35; H8 0.90 -0.30 3.84; Si(s) 0.47 -1.61 0.08; Si(s) -1.40 0.94 0.03; Ni(s) 1.97 0.27 0.06"}}, "run_times": ["a search for a fragment's poses with the learned potential PET-MAD (88 atoms): 294 s on 16 vCPUs (Intel Xeon).", "a search for a step's saddles with the learned potential PET-MAD (88 atoms): 909 s on 16 vCPUs (Intel Xeon).", "rev-vdW-DF2 search for a saddle and its ends in our DFT code, with the learned potential PET-MAD choosing the steps (88 atoms): 556 s on 16 vCPUs (AMD EPYC).", "rev-vdW-DF2 relaxation of a slab in our DFT code (80 atoms): 40 s on 16 vCPUs (Intel Xeon).", "rev-vdW-DF2 single point on a slab in our DFT code, with a search for lower electronic states, 3 runs (80 to 88 atoms): 38 to 545 s each on 16 vCPUs (Intel Xeon).", "r²SCAN+rVV10 single point on a slab in our DFT code, with a search for lower electronic states, 2 runs (80 to 88 atoms): 247 to 477 s each on 16 vCPUs (AMD EPYC, Intel Xeon).", "optB88-vdW single point on a slab in our DFT code, with a search for lower electronic states, 2 runs (80 to 88 atoms): 35 to 129 s each on 16 vCPUs (AMD EPYC, Intel Xeon).", "RPBE single point on a slab in our DFT code, with a search for lower electronic states, 2 runs (80 to 88 atoms): 28 to 53 s each on 16 vCPUs (AMD EPYC).", "searches for saddles and their ends with a learned potential, and not DFT (88 atoms): 27 s on one shared H100.", "rev-vdW-DF2 force constants of an adsorbate by finite differences in our DFT code, 2 runs (88 atoms): 458 to 644 s each on 16 vCPUs (AMD EPYC, Intel Xeon)."]}